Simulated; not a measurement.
{"formula": "LaZnNiFeO6", "space_group": "Cm", "property": "electric field gradients and quadrupole couplings", "method": {"name": "r²SCAN+U (U = 2.4 eV on Ni and 2.5 eV on Fe)", "program": "our DFT code", "known_error": "In our tests on 74 crystals, none a known magnet or with a U, 83 quadrupole couplings lay typically 10% from the measured ones, but small ones can be far off, and in four salts with nearly degenerate d orbitals Fe's Mössbauer splittings were mostly 1.6 to 3 times too large."}, "notes": ["The gradients are for atoms at rest. Vzz is the tensor's principal value of largest size. A coupling is the size of eQVzz/h, for the isotope's tabulated quadrupole moment Q (Stone, IAEA, INDC(NDS)-0833, 2021). A site's number counts its element's sites in the structure's order.", "The gradient at Ni is less sure than the known error says. In our repeats of gradients over 0.3 × 10²¹ V/m² that passed our other checks, our DFT code's and VASP's sizes differed by over a quarter at 17 of 48 sites of Ni and 12 of 44 of Ir, against 4% of all others.", "The gradients are those of the magnetic state, whose order, uneven filling of the orbitals or slight distortion can give a site a gradient or an asymmetry that the structure's symmetry forbids. Where it makes a site's atoms differ, the largest is given. An NQR line leaves out the hyperfine field of that order, which would split it.", "The remaining notes are on the crystal's structure and ground state.", "r²SCAN+U can choose the wrong magnetic order, or give one to a crystal that really has none."], "caution": "Some of these results are doubtful; see the notes after them.", "values": {"sites": {"La": {"Vzz_1e21_V_per_m2": -15.3, "asymmetry": 0.46, "Vzz_axis": "along c (towards a neighbouring O)", "isotope": "139La", "quadrupole_coupling_size_MHz": 76.2, "highest_NQR_line_MHz": 16.0}, "Zn": {"Vzz_1e21_V_per_m2": -2.21, "asymmetry": 0.28, "isotope": "67Zn", "quadrupole_coupling_size_MHz": 6.52, "highest_NQR_line_MHz": 1.93}, "Ni": {"Vzz_1e21_V_per_m2": 0.89, "asymmetry": 0.38, "isotope": "61Ni", "quadrupole_coupling_size_MHz": 3.5, "highest_NQR_line_MHz": 1.79}, "Fe": {"Vzz_1e21_V_per_m2": 0.4, "asymmetry": 0.58}, "O1": {"Vzz_1e21_V_per_m2": -7.93, "asymmetry": 0.88, "isotope": "17O", "quadrupole_coupling_size_MHz": 4.91, "highest_NQR_line_MHz": 1.32}, "O2": {"Vzz_1e21_V_per_m2": 13.2, "asymmetry": 0.22, "isotope": "17O", "quadrupole_coupling_size_MHz": 8.17, "highest_NQR_line_MHz": 2.43}, "O3": {"Vzz_1e21_V_per_m2": 10.5, "asymmetry": 0.31, "isotope": "17O", "quadrupole_coupling_size_MHz": 6.49, "highest_NQR_line_MHz": 1.91}, "O4": {"Vzz_1e21_V_per_m2": 10.5, "asymmetry": 0.3, "isotope": "17O", "quadrupole_coupling_size_MHz": 6.47, "highest_NQR_line_MHz": 1.91}}}, "structure": {"cell": {"a": 9.097, "b": 5.451, "c": 5.232, "beta": 124.93}, "sites": [["La", "2a", 0, 0, 0], ["Zn", "2a", 0.4987, 0, 0.4589], ["Ni", "2a", 0.2511, 0, 0.7406], ["Fe", "2a", 0.7483, 0, 0.2402], ["O", "2a", 0.507, 0, 0.8578], ["O", "2a", 0.991, 0, 0.5533], ["O", "4b", 0.1905, 0.2768, 0.4499], ["O", "4b", 0.3034, 0.2325, 0.0764]], "relaxed_in": "r²SCAN+U (U = 2.4 eV on Ni and 2.5 eV on Fe)", "starting_structure": "a calculated one from the Alexandria database"}, "ground_state": {"method": "r²SCAN+U", "program": "our DFT code", "energy_above_hull_meV_per_atom": 132, "magnetic_order": "ferromagnetic"}, "notes_on_the_results": {"notes": ["At Zn, Ni, Fe, O1, O2, O3 and O4, a coarser mesh of k-points may change the gradient by up to a quarter, or by 0.04 × 10²¹ V/m² where it is small.", "Where the asymmetry is near 1, Vzz's sign and axis say little.", "The remaining notes are on the crystal's structure and ground state.", "The crystal's relaxation began in space group Pc with 20 atoms in the primitive cell, and ended within 0.03 Å of the higher symmetry of space group Cm.", "The electrons with a U may settle in several states, and this is the lowest that a search found in this cell.", "The crystal comes out as a metal with its U, which suits insulators: a U favours moments, and an order of charges or orbitals that would open a gap can be missed."]}, "run_times": {"this_property": ["Our DFT code, r²SCAN+U single point with electric field gradients, 2 runs (20 atoms, spin-polarised): 84 s (420 k-points) and 4.3 min (864 k-points) on 16 vCPUs (AMD EPYC)."]}}